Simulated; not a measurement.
{"formula": "ScSb3S6", "space_group": "P2_1/m", "property": "dielectric response", "method": {"name": "r²SCAN perturbation theory for the field, and r²SCAN+rVV10 finite displacements for the vibrations, at 0 K", "program": "dft"}, "notes": ["In our tests on crystals that have gaps under 1.5 eV and no Pb or Bi, the electronic permittivity was up to 40% off.", "The indices and the reflectance, at normal incidence, hold well below the gap and above the vibrations, and the polarisability is by Clausius and Mossotti's relation. A single permittivity is a mean over directions, and the single index and the reflectance follow from the mean electronic permittivity. The principal indices are listed lowest first, and the birefringence is their spread.", "Tensors have x along a and y in the plane of a and b, and a Born tensor is that of the atom at its site's listed position, with a row for each direction of the field. An element's sites are numbered in the structure's order.", "The listed frequencies are harmonic, at Γ and transverse, with each degenerate set given once. Stability away from Γ wasn't calculated.", "The values leave out spin–orbit coupling.", "The remaining notes are on the crystal's structure and ground state.", "Without spin–orbit coupling, a narrow gap in r²SCAN+rVV10 of a compound of Sb, Te, Hg or Tl can be too wide as well as too narrow."], "caution": "Some of these results are doubtful; see the notes after them.", "structure": {"cell": {"a": 10.998, "b": 3.721, "c": 11.532, "beta": 97.74}, "sites": [["Sc", "2e", 0.1814, 0.25, 0.0227], ["Sb", "2e", 0.3367, 0.25, 0.4043], ["Sb", "2e", 0.5734, 0.25, 0.1648], ["Sb", "2e", 0.9869, 0.25, 0.7122], ["S", "2e", 0.1138, 0.25, 0.4342], ["S", "2e", 0.2728, 0.25, 0.7954], ["S", "2e", 0.6306, 0.25, 0.4496], ["S", "2e", 0.6298, 0.25, 0.9667], ["S", "2e", 0.7981, 0.25, 0.8036], ["S", "2e", 0.9544, 0.25, 0.1003]], "relaxed_in": "r²SCAN+rVV10", "starting_structure": "a calculated one from the Alexandria database"}, "values": {"static_permittivity": 38.9, "electronic_permittivity": 9.85, "ionic_permittivity": 29.0, "refractive_index": 3.14, "principal_refractive_indices": [2.878, 3.26, 3.264], "birefringence": 0.386, "reflectance_below_the_gap": 0.267, "electronic_polarisability_Å3_per_formula_unit": 41.7, "static_permittivity_tensor": [[35.3, 0, 20.2], [0, 49.3, 0], [20.2, 0, 32.0]], "electronic_permittivity_tensor": [[9.55, 0, 1.18], [0, 10.6, 0], [1.18, 0, 9.38]], "born_charges_e": [{"site": "Sc", "mean": 3.97, "tensor": [[4.32, 0, -0.28], [0, 4.59, 0], [0.1, 0, 3.01]]}, {"site": "Sb1", "mean": 3.74, "tensor": [[4.38, 0, 1.3], [0, 4.26, 0], [2.66, 0, 2.58]]}, {"site": "Sb2", "mean": 3.35, "tensor": [[2.5, 0, 1.07], [0, 4.49, 0], [0.52, 0, 3.08]]}, {"site": "Sb3", "mean": 4.4, "tensor": [[3.35, 0, 1.71], [0, 5.57, 0], [1.18, 0, 4.3]]}, {"site": "S1", "mean": -2.6, "tensor": [[-3.18, 0, -0.37], [0, -2.9, 0], [-1.86, 0, -1.73]]}, {"site": "S2", "mean": -2.16, "tensor": [[-2.12, 0, -0.06], [0, -3.23, 0], [-0.01, 0, -1.15]]}, {"site": "S3", "mean": -2.55, "tensor": [[-1.83, 0, -1.08], [0, -3.48, 0], [-1.27, 0, -2.33]]}, {"site": "S4", "mean": -2.48, "tensor": [[-3.03, 0, -0.53], [0, -2.58, 0], [-0.17, 0, -1.81]]}, {"site": "S5", "mean": -2.4, "tensor": [[-1.72, 0, -0.34], [0, -2.52, 0], [0.02, 0, -2.96]]}, {"site": "S6", "mean": -3.28, "tensor": [[-2.66, 0, -1.42], [0, -4.2, 0], [-1.17, 0, -2.99]]}], "infrared_active_frequencies_cm-1": [34, 42, 49, 63, 75, 92, 99, 119, 127, 139, 156, 163, 180, 182, 201, 203, 224, 240, 252, 260, 262, 262, 298, 325, 335, 343, 369], "permittivity_that_each_adds": [3.79, 1.07, 1.49, 1.59, 5.28, 2.92, 4.13, 0.12, 0.46, 0.01, 0.5, 0.1, 3.64, 0.93, 0.25, 0.14, 0.34, 0.72, 0.35, 0.6, 0.19, 0.11, 0.0, 0.07, 0.19, 0.01, 0.0], "other_optical_frequencies_cm-1": [34, 53, 55, 60, 65, 73, 81, 91, 120, 127, 134, 156, 162, 165, 191, 198, 204, 216, 225, 240, 241, 260, 260, 266, 270, 311, 319, 325, 342, 367], "highest_polar_longitudinal_frequency_cm-1": 369}, "ground_state": {"method": "r²SCAN+rVV10", "program": "dft", "energy_above_hull_meV_per_atom": 50, "magnetic_order": "none"}, "notes_on_the_results": {"notes": ["The least direct gap is only 0.96 eV in r²SCAN+rVV10, whose gaps are usually too narrow, so the electronic permittivity and the figures that grow with it may be too large. In our tests r²SCAN's ε∞ was 7% above measurement in GaAs, but 29% in Cu₂O, whose band edge has d states.", "Of the 29.0 that the ions add to the mean permittivity, 5.28 comes from the vibration at 75 cm⁻¹ (kinetic energy 58% Sb and 38% S), 4.13 from that at 99 cm⁻¹ (50% S and 50% Sb) and 3.79 from that at 34 cm⁻¹ (83% Sb and 16% S). The polar vibrations' mean frequency, weighted by what each adds and taken over inverse squares, is 65 cm⁻¹.", "The lowest optical vibration's kinetic energy is 83% Sb and 16% S, and the highest one's 89% S and 11% Sb.", "The structure's symmetry forbids piezoelectricity."], "on_the_method": {"known_error": "In our tests against measurements, in r²SCAN, electronic permittivities over 5, in transition metals' compounds, were typically 16% too high (12 crystals), and static ones from 20 to 40 were 16% off (20, mostly measured at room temperature)."}}, "run_times": {"this_property": ["r²SCAN+rVV10 finite-difference Γ-point phonons with their ground state, 2 runs (20 atoms): 5.0 min (56 k-points) and 15 min (210 k-points) on 16 vCPUs (AMD EPYC).", "r²SCAN DFPT permittivity and Born charges with their ground state (20 atoms, 56 k-points, further k-points of its own for the field's response): 96 s on 16 vCPUs (AMD EPYC).", "Together these used 5.9 vCPU-hours."]}}